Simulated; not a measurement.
{"formula": "C4H4BrKN2O3", "space_group": "P2_1/c", "property": "electric field gradients and quadrupole couplings", "method": {"name": "r²SCAN+rVV10", "program": "dft", "known_error": "In our tests on 74 crystals, 83 quadrupole couplings of various elements lay typically 10% from the measured ones, and within 25% four times in five, though small ones can be far off."}, "notes": ["The gradients are for atoms at rest. Vzz is the tensor's principal value of largest size. A coupling is the size of eQVzz/h, for the isotope's tabulated quadrupole moment Q (Stone, IAEA, INDC(NDS)-0833, 2021). A site's number counts its element's sites in the structure's order.", "Our tests had no ²H, and no ¹⁴N in a molecule. Where water or a CH₃, NH₃ or NH₄ group turns, a measured coupling is an average, and can be far smaller.", "The remaining notes are on the crystal's structure and ground state.", "The gap in r²SCAN+rVV10 is typically 20 to 30% too narrow, by our tests."], "caution": "Some of these results are doubtful; see the notes after them.", "structure": {"cell": {"a": 7.977, "b": 7.083, "c": 14.429, "beta": 115.18}, "sites": [["K", "4e", 0.0006, 0.0531, 0.3039], ["C", "4e", 0.1815, 0.6193, 0.511], ["C", "4e", 0.2644, 0.6162, 0.6254], ["C", "4e", 0.2968, 0.7024, 0.4632], ["C", "4e", 0.4329, 0.1789, 0.8726], ["O", "4e", 0.1714, 0.5969, 0.6734], ["O", "4e", 0.2327, 0.7477, 0.3729], ["O", "4e", 0.2647, 0.1917, 0.8248], ["N", "4e", 0.4547, 0.6286, 0.6738], ["N", "4e", 0.4825, 0.7159, 0.5241], ["H", "4e", 0.0471, 0.6901, 0.4806], ["H", "4e", 0.1563, 0.0288, 0.9855], ["H", "4e", 0.4342, 0.2717, 0.0079], ["H", "4e", 0.4796, 0.1177, 0.7476], ["Br", "4e", 0.2532, 0.0999, 0.5747]], "relaxed_in": "r²SCAN+rVV10", "starting_structure": "a measured one from the Crystallography Open Database"}, "values": {"sites": {"K": {"Vzz_1e21_V_per_m2": 0.93, "asymmetry": 0.78, "isotope": "39K", "quadrupole_coupling_size_MHz": 1.36, "highest_NQR_line_MHz": 0.746}, "C1": {"Vzz_1e21_V_per_m2": 0.97, "asymmetry": 0.91}, "C2": {"Vzz_1e21_V_per_m2": 3.89, "asymmetry": 0.64}, "C3": {"Vzz_1e21_V_per_m2": 4.05, "asymmetry": 0.57}, "C4": {"Vzz_1e21_V_per_m2": 2.69, "asymmetry": 0.55}, "O1": {"Vzz_1e21_V_per_m2": -15.9, "asymmetry": 0.07, "isotope": "17O", "quadrupole_coupling_size_MHz": 9.85, "highest_NQR_line_MHz": 2.95}, "O2": {"Vzz_1e21_V_per_m2": -15.3, "asymmetry": 0.13, "isotope": "17O", "quadrupole_coupling_size_MHz": 9.49, "highest_NQR_line_MHz": 2.84}, "O3": {"Vzz_1e21_V_per_m2": -14.4, "asymmetry": 0.4, "isotope": "17O", "quadrupole_coupling_size_MHz": 8.93, "highest_NQR_line_MHz": 2.6}, "N1": {"Vzz_1e21_V_per_m2": -6.45, "asymmetry": 0.38, "isotope": "14N", "quadrupole_coupling_size_MHz": 3.19, "highest_NQR_line_MHz": 2.7}, "N2": {"Vzz_1e21_V_per_m2": -6.25, "asymmetry": 0.44, "isotope": "14N", "quadrupole_coupling_size_MHz": 3.09, "highest_NQR_line_MHz": 2.66}, "H1": {"Vzz_1e21_V_per_m2": 2.56, "asymmetry": 0.07, "isotope": "2H", "quadrupole_coupling_size_MHz": 0.177, "highest_NQR_line_MHz": 0.136}, "H2": {"Vzz_1e21_V_per_m2": 2.56, "asymmetry": 0.05, "isotope": "2H", "quadrupole_coupling_size_MHz": 0.177, "highest_NQR_line_MHz": 0.135}, "H3": {"Vzz_1e21_V_per_m2": 2.71, "asymmetry": 0.18, "isotope": "2H", "quadrupole_coupling_size_MHz": 0.188, "highest_NQR_line_MHz": 0.149}, "H4": {"Vzz_1e21_V_per_m2": 2.91, "asymmetry": 0.17, "isotope": "2H", "quadrupole_coupling_size_MHz": 0.201, "highest_NQR_line_MHz": 0.159}, "Br": {"Vzz_1e21_V_per_m2": 3.59, "asymmetry": 0.92, "Vzz_axis": "at 40° to the line to its nearest atom, an H", "isotope": "79Br", "quadrupole_coupling_size_MHz": 26.8, "highest_NQR_line_MHz": 15.2}}}, "ground_state": {"method": "r²SCAN+rVV10", "program": "dft", "energy_above_hull_meV_per_atom": 87, "magnetic_order": "none"}, "notes_on_the_results": {"notes": ["By Löwdin's projections, Br's p orbital along the axis of Vzz holds 1.88 electrons, and the two across it 1.91 each on average. These counts move charge from anions to cations, so they compare only between sites with like neighbours, and to about 0.03 electron. In our tests an imbalance of under 0.2 electron followed the gradient poorly.", "Where the asymmetry is near 1, Vzz's sign and axis say little."]}, "run_times": {"this_property": ["r²SCAN+rVV10 single point with electric field gradients (60 atoms, 60 k-points): 26 s on 16 vCPUs (AMD EPYC).", "r²SCAN+rVV10 single point (60 atoms, 60 k-points): 29 s on 16 vCPUs (AMD EPYC).", "Together these used 15 vCPU-minutes."]}}